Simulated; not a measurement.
{"formula": "Ti4NiInN2", "space_group": "P-6m2", "property": "plasma frequency and Fermi velocity", "method": {"name": "r²SCAN", "program": "The DFT code and BoltzTraP2 26.3.1", "known_error": "In our tests on 28 metals, its plasma frequencies missed the measured ones by 13% in the median and were mostly too high, most of all in the magnets Fe and FeSn, at 1.7 and 2.6 times the measured."}, "notes": ["BoltzTraP2 interpolated the bands from 156 irreducible k-points. The sums over the Fermi surface are at 300 K, without spin–orbit coupling. The plasma frequency is Drude's, unscreened. All electrons are taken to have one mean free path λ, which isn't calculated. Correlations that make electrons heavier are left out.", "These are the figures of the magnetic order that is given, and can change much with that order."], "caution": "The crystal's structure or ground state is in some doubt; see the notes after the results.", "values": {"plasma_frequency_eV": 2.52, "rms_fermi_velocity_1e5_m_per_s": 2.34, "resistivity_times_mean_free_path_1e-16_ohm_m2": 19.7, "lowest_plasma_frequency_eV": 1.42, "highest_plasma_frequency_eV": 2.92, "resistivity_times_mean_free_path_along_best_axis_1e-16_ohm_m2": 14.7, "resistivity_times_mean_free_path_along_worst_axis_1e-16_ohm_m2": 62.9, "spin_polarisation_of_current_percent": 2}, "structure": {"cell": {"a": 3.007, "c": 13.317}, "sites": [["Ti", "2g", 0, 0, 0.3192], ["Ti", "2h", "1/3", "2/3", 0.1452], ["Ni", "1a", 0, 0, 0], ["In", "1d", "1/3", "2/3", 0.5], ["N", "2i", "2/3", "1/3", 0.2339]], "relaxed_in": "r²SCAN", "starting_structure": "a calculated one from the Open Quantum Materials Database"}, "ground_state": {"method": "r²SCAN", "program": "dft", "energy_above_hull_meV_per_atom": 98, "magnetic_order": "ferromagnetic", "kind_of_order_is_decided_in_this_method": false}, "notes_on_the_results": {"notes": ["The plasma frequency is 2.92 eV in the ab plane and 1.42 along c, with a root mean square of 2.52.", "The resistivity times λ is 14.7 × 10⁻¹⁶ Ω m² in the ab plane and 62.9 along c, with a harmonic mean of 19.7.", "The mean plasma frequency is 1.80 eV for the majority spin and 1.76 eV for the minority spin, which add in squares. In these sums the two spins have 0.29 and 0.29 states per eV and atom, with root-mean-square velocities of 2.37 and 2.30 × 10⁵ m/s. With one relaxation time, the current's spin polarisation is 2%, in favour of the majority spin.", "The remaining notes are on the crystal's structure and ground state.", "The magnetic order is undecided, since the lowest states are too close to rank with confidence. DFT often gives a metal weak moments that the real one lacks, so this one's may not be real."]}, "run_times": {"this_property": ["r²SCAN single point with band energies, 3 runs (8 atoms, 1,024 k-points, spin-polarised): from 23 s (bands at 156 k-points) to 63 s (bands at 320 k-points) on 16 vCPUs (Intel Xeon), summing to 1.9 min.", "BoltzTraP2, band interpolation and Boltzmann transport, 2 runs (8 atoms, 10 bands): 4 s (81 irreducible k-points) and 4 s (156 irreducible k-points) on 4 vCPUs (AMD EPYC).", "Together these used 30 vCPU-minutes."]}}